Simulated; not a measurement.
{"formula": "Sc3Zn2In3", "space_group": "P-62m", "property": "optical response and colour of a metal", "method": {"name": "r²SCAN", "program": "dft", "known_error": "In our tests on 21 metals, its reflectance near 633 nm missed the measured one by 4 percentage points in the median, but by 19 to 28 in copper, TiN and AuAl₂, and in an earlier test by 38 in VN."}, "notes": ["The spectrum is that of independent particles, without local fields or spin–orbit coupling. The free electrons' damping isn't calculated, but taken as 0.1 eV. The transitions between bands are smeared by 0.1 eV, and their lifetimes, which would smooth peaks and dips, are left out.", "A reflectance is a flat surface's at normal incidence, and the colour is that of its mirror reflection in daylight. They and ε are means over polarisations. The film is free-standing and has that mean ε, and the sunlight is AM1.5G. The sphere is far smaller than the wavelength, and a value for a range is a mean over photon energy. The dip is the lowest clear local minimum from 390 to 750 nm, and its place is only rough.", "The lowest plasmon is taken as the first energy at which ε₁ rises through zero with an ε₂ under 2, or under 5 if that zero is sharp. The strongest peak of energy loss can lie far higher. Over 8 eV ε₁ often grazes zero, so the plasmon can be many eV wide, and another zero could have counted. Its energy hasn't been tested against measurement."], "caution": "The crystal's structure or ground state is in some doubt; see the notes after the results.", "values": {"unscreened_plasma_energy_of_free_electrons_eV": 3.6, "least_unscreened_plasma_energy_over_polarisations_eV": 3.27, "polarisation_of_plasmon_and_onset": "along c", "lowest_plasmon_eV": 13.08, "interband_onset_eV": null, "reflectance_percent": {"450 nm": 44, "550 nm": 54, "633 nm": 54, "650 nm": 54}, "permittivity_at_633_nm": {"ε1": -1.3, "ε2": 20}, "dip_in_reflectance": {"wavelength_nm": 440, "reflectance_percent": 43}, "interband_ε2": {"0.5 eV": 50, "0.75 eV": 34, "1 eV": 35, "1.25 eV": 31, "1.5 eV": 24, "2 eV": 19, "3 eV": 14, "5 eV": 8.2}, "plasmonic_quality_−ε1/ε2_at_633_nm": 0.07, "colour_CIELAB": {"L*": 78, "a*": -2, "b*": 9, "C*": 9}, "sunlight_absorbed_by_an_opaque_piece_percent": 43, "daylight_through_a_10_nm_film_percent": 26, "width_of_hyperbolic_range_eV": 0.0, "absorption_of_a_small_sphere_in_water_um2_per_um3": {"400 to 700 nm": 17, "700 to 1350 nm": 5.1}, "mean_interband_ε2_from_800_to_2500_nm": 33}, "structure": {"cell": {"a": 7.37, "c": 3.492}, "sites": [["Sc", "3f", 0.4068, 0, 0], ["Zn", "2d", "1/3", "2/3", 0.5], ["In", "3g", 0.757, 0, 0.5]], "relaxed_in": "r²SCAN", "starting_structure": "a calculated one from the Alexandria database"}, "ground_state": {"method": "r²SCAN", "program": "dft", "energy_above_hull_meV_per_atom": 44, "magnetic_order": "none", "kind_of_order_is_decided_in_this_method": false}, "notes_on_the_results": {"notes": ["The free electrons' plasma energy is 3.60 eV (3.3 across c and 4.2 along c). The plasmon is given for light polarised along c, where the crystal conducts best. That polarisation's ε₁ first rises through zero at 2.33 eV, but with an ε₂ of 8.6 that is too damped to count as a plasmon. The lowest zero that is sharp, or has little loss, is the plasmon at 13.08 eV.", "Up to 8 eV, the mean ε₂ of the transitions between bands has a local peak of 17 at 3.8 eV. For light polarised along c, the ε₂ of the transitions between bands is already over 1 at 0.3 eV, the lowest energy that is looked at, so no onset is given. A clear window, in which it stays under 1 just above the plasmon, is looked for only where the plasmon lies under 5 eV.", "At 633 nm, by axis, ε is −1.8 + 24i across c and −0.42 + 11i along c. Depending on the polarisation, it reflects 58% across c and 45% along c, a contrast of 13 points.", "The absorption of a small sphere of it in water has no strong, clear peak between 0.5 and 5 eV, but rises to 65 μm² per μm³ by 5 eV. The sphere's plasmon needs ε₁ near −3.5 and a small ε₂.", "From 0.82 eV to 1.75 eV, ε₁ is negative for one polarisation and positive for another, and that is the widest of several such stretches. But to count as hyperbolic it has to be larger in size than ε₂ in both, and no such range is 0.05 eV wide. Within that stretch it comes nearest at 1.11 eV, where ε is 7.5 + 31i across c and −15 + 44i along c.", "The remaining notes are on the crystal's structure and ground state.", "The magnetic order is undecided, since the lowest states are too close to rank with confidence."]}, "run_times": {"this_property": ["r²SCAN single point with independent-particle optics (8 atoms, 468 k-points, 112 bands, k·p interpolation between the k-points): 85 s on 4 vCPUs (AMD EPYC)."]}}